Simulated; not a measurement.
{"formula": "CrPd9Te2", "space_group": "P4/mmm", "property": "relaxed structure and formation energy", "method": {"name": "r²SCAN", "program": "dft", "known_error": "On magnetic metals in our tests, it missed measured formation enthalpies by 0.08 eV per atom and volumes by 2% on average. Its competing phases and elements may have used any of our builds. Put on one zero, their energies agreed within 0.13 meV per atom in nine of ten, but about one magnetic run in fifty ended in another state."}, "notes": ["A learned potential took the relaxation's first steps, and DFT finished it. No distortion of lower symmetry was looked for, except any that an order of spins or orbitals brings, so the crystal may be unstable against one.", "The values with spin–orbit coupling rest on a further run, with no atom moved and the spins started along c. All the others leave it out.", "The hull is built from a list of measured and predicted phases of these elements, in the same method. Most of those were relaxed by a learned potential and then loosely by DFT, which in a few left the potential's cell as it was.", "In our tests the cohesive energies of 22 transition metals missed by 0.4 eV per atom on average, and a compound carries its elements' errors in proportion.", "The states at the Fermi level are averaged over about 0.1 eV.", "A label such as Pd1 counts that element's sites, in the structure's order.", "Our list of phases has no other structure of this formula, so none was compared.", "r²SCAN can give a metal moments that are too large, or that the real one lacks, and can choose the wrong order."], "structure": {"cell": {"a": 4.013, "c": 11.98}, "sites": [["Cr", "1a", 0, 0, 0], ["Pd", "1c", 0.5, 0.5, 0], ["Pd", "2e", 0, 0.5, 0.5], ["Pd", "2h", 0.5, 0.5, 0.3344], ["Pd", "4i", 0, 0.5, 0.1592], ["Te", "2g", 0, 0, 0.3216]], "relaxed_in": "r²SCAN", "before_relaxation": {"source": "a calculated one from the Alexandria database", "space_group": "P4/mmm", "cell": {"a": 4.042, "c": 12.04}, "sites": [["Cr", "1a", 0, 0, 0], ["Pd", "1c", 0.5, 0.5, 0], ["Pd", "2e", 0, 0.5, 0.5], ["Pd", "2h", 0.5, 0.5, 0.3333], ["Pd", "4i", 0, 0.5, 0.1582], ["Te", "2g", 0, 0, 0.3219]]}}, "values": {"formation_energy_eV_per_atom": -0.163, "energy_above_hull_meV_per_atom": 75, "cohesive_energy_eV_per_atom": 3.91, "band_gap_eV": 0.0, "states_at_fermi_level_per_eV_per_atom": 0.8, "unenhanced_sommerfeld_coefficient_mJ_per_K2_per_mol_of_atoms": 1.89, "density_g_per_cm3": 10.89, "volume_Å3_per_atom": 16.08, "magnetic_order": "antiferromagnetic", "kind_of_order_is_decided_in_this_method": true, "net_moment_μB_per_formula_unit": 0.0, "formation_energy_with_spin_orbit_eV_per_atom": -0.155, "band_gap_with_spin_orbit_eV": 0.0, "states_at_fermi_level_with_spin_orbit_per_eV_per_atom": 0.79, "dimensions_of_bonding": 3, "is_polar": false, "nearest_neighbours_Å": {"Cr–Pd": 2.77, "Pd–Pd": 2.77, "Pd–Te": 2.8}, "neighbours": {"Cr": "12 Pd (8 at 2.77 and 4 at 2.84 Å) [cuboctahedron]", "Pd1": "8 Pd at 2.77 Å and 4 Cr at 2.84 Å [cuboctahedron]", "Pd2": "8 Pd (4 at 2.82 and 4 at 2.84 Å) and 4 Te at 2.93 Å", "Pd3": "8 Pd (4 at 2.82 and 4 at 2.90 Å) and 4 Te at 2.84 Å", "Pd4": "2 Cr at 2.77 Å, 8 Pd (2 at 2.77, 4 at 2.84 and 2 at 2.90 Å) and 2 Te at 2.80 Å", "Te": "12 Pd (4 at 2.80, 4 at 2.84 and 4 at 2.93 Å) [TePd₁₂ cuboctahedron]"}, "lowest_mixture_of_other_formulas": [{"formula": "Pd5Te", "space_group": "C2/m", "share_of_atoms": 0.429, "formation_energy_eV_per_atom": -0.208, "structure_is_by_analogy": true}, {"formula": "CrPd3", "space_group": "Pm-3m", "share_of_atoms": 0.333, "formation_energy_eV_per_atom": -0.161, "structure_is_from": "the Materials Project"}, {"formula": "Pd3Te2", "space_group": "R32", "share_of_atoms": 0.238, "formation_energy_eV_per_atom": -0.398, "structure_is_from": "OQMD"}], "energy_above_that_mixture_meV_per_atom": 75}, "notes_on_the_results": {"notes": ["Through their 4 Te, Pd2 and Pd3 each share edges with 12 Pd, and corners with 20 Pd (Pd–Te–Pd 116 to 177°). Through its 2 Te, Pd4 shares edges with 3 Pd, and corners with 16 Pd (Pd–Te–Pd 61 to 177°). That count leaves out Cr.", "The formation energy is relative to antiferromagnetic bcc Cr, fcc Pd (ferromagnetic in r²SCAN, unlike the real metal; the moments lower that metal by about 10 meV per Pd atom) and trigonal Te."]}, "run_times": {"relaxation_and_ground_state": ["The learned potential PET-OMat, first guess at the structure, which DFT may not use (12 atoms): 11 s on 4 vCPUs (AMD EPYC).", "r²SCAN single point, 6 runs (12 atoms, spin-polarised): from 27 s (50 k-points) to 40 s (256 k-points, light settings) on 4 vCPUs (Intel Xeon), summing to 3.4 min.", "r²SCAN single point, 7 runs (spin-polarised): from 8 s (24 atoms, 100 k-points, light settings) to 24 s (24 atoms, 98 k-points, light settings) on 16 vCPUs, summing to 1.7 min.", "r²SCAN relaxation, 2 runs (spin-polarised): 10 s (12 atoms, 196 k-points, 6 steps) and 56 s (24 atoms, 100 k-points, 5 steps) on 16 vCPUs.", "r²SCAN single point with band energies (24 atoms, 243 k-points, bands at 60 k-points, spin-polarised): 2.0 min on 16 vCPUs (Intel Xeon).", "r²SCAN single point with density of states (24 atoms, 75 k-points, 600-point k-mesh for the density of states, spin-polarised): 21 s on 16 vCPUs (AMD EPYC).", "r²SCAN+SOC single point with density of states (24 atoms, 75 k-points, 600-point k-mesh for the density of states): 3.9 min on 16 vCPUs (Intel Xeon).", "Together these used 2.6 vCPU-hours."]}}